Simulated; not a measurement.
{"formula": "C7H7NO6Sr", "space_group": "P-1", "property": "point defect", "of": {"defect": "O vacancy", "site": ["O", "2i", 0.3518, 0.8509, 0.4703]}, "method": {"name": "HSE06 supercell at one k-point, with the atoms held where r²SCAN+rVV10 left them after a search in PBEsol, and corrected for its size", "program": "VASP 6.6.1, with our DFT code for the band gap and the permittivities, and pydefect 0.10.1 for the correction", "known_error": "Seven anion vacancies' levels were 0.5 eV from measured ones on average."}, "notes": ["Only the nearest neighbours are listed, so longer bonds may be left out.", "The remaining notes are on the crystal's structure and ground state.", "The gap in r²SCAN+rVV10 is typically 20 to 30% too narrow, by our tests."], "caution": "Some of these results are doubtful; see the notes after them.", "values": {"host_band_gap_eV": 4.77, "stable_charges": [2, 0], "transition_levels": [{"charges": "+2/0", "above_valence_band_eV": 2.22, "below_conduction_band_eV": 2.54}]}, "structure": {"cell": {"a": 7.656, "b": 7.966, "c": 8.036, "alpha": 88.43, "beta": 71.37, "gamma": 72.68}, "sites": [["Sr", "2i", 0.1929, 0.151, 0.369], ["C", "2i", 0.1304, 0.872, 0.1738], ["C", "2i", 0.1762, 0.6948, 0.0844], ["C", "2i", 0.1825, 0.6757, 0.9114], ["C", "2i", 0.2108, 0.4854, 0.6554], ["C", "2i", 0.211, 0.5436, 0.1752], ["C", "2i", 0.2239, 0.5077, 0.8353], ["C", "2i", 0.2608, 0.3639, 0.9358], ["O", "2i", 0.0275, 0.9023, 0.3335], ["O", "2i", 0.1325, 0.6229, 0.5915], ["O", "2i", 0.201, 0.9846, 0.0864], ["O", "2i", 0.2743, 0.3331, 0.5788], ["O", "2i", 0.3518, 0.8509, 0.4703], ["O", "2i", 0.4445, 0.9351, 0.7574], ["N", "2i", 0.2533, 0.3809, 0.1033], ["H", "2i", 0.1478, 0.7902, 0.8385], ["H", "2i", 0.2021, 0.5553, 0.3124], ["H", "2i", 0.2924, 0.2313, 0.8803], ["H", "2i", 0.2794, 0.7664, 0.5071], ["H", "2i", 0.3558, 0.9411, 0.8785], ["H", "2i", 0.3782, 0.9192, 0.6766], ["H", "2i", 0.4899, 0.7836, 0.4284]], "relaxed_in": "r²SCAN+rVV10", "starting_structure": "a measured one from the Crystallography Open Database"}, "ground_state": {"method": "r²SCAN+rVV10", "program": "our DFT code", "energy_above_hull_meV_per_atom": 145, "magnetic_order": "none"}, "notes_on_the_results": {"notes": ["Charges from +2 to −2 were calculated, in a supercell of 88 atoms whose images lie 9.2 Å apart. There, at one mean-value k-point, away from Γ, VASP relaxed 17 defect structures with PBEsol, and then, with r²SCAN+rVV10, the best at each charge that the defect held. A relaxation stops, often at its first step in the second functional, once it is predicted to gain under 4 meV more in the first or 8 meV in the second, and that gain is counted. One that runs out of steps may have up to 50 meV left. The size correction (after Kumagai and Oba) uses a static permittivity of 3.7 to 5.4 by axis. Of three sites it is on the one that is lowest at a charge of 0, by 1.42 and 1.46 eV in PBEsol. Its other charges were started only there, and on another site its levels may differ. Of the six sites that O has, only three were calculated.", "VASP then ran HSE06 on three of the defect's structures and on the perfect cell, with the atoms held. Those are the states that were stable in r²SCAN or might become so, and the hybrid hasn't tested any other charge. The valence-band top is the perfect cell's highest level, moved by r²SCAN's step from its k-point to the true top, and the gap of 4.8 eV is HSE06's by our DFT code.", "As the Fermi level rises through the gap, the defect's charge goes from +2 to 0. (+2/0) lies 2.22 eV above the valence-band top and 2.54 eV below the conduction-band bottom. It takes more than one electron at once (negative U), and there the charge +1 lies 0.81 eV higher. No negative state was found to be stable in the gap.", "Counting from the valence-band top, the study from r²SCAN+rVV10's energies, in the same gap, has (+2/0) at 2.10 eV.", "At a charge of 0, its 2 nearest H (at first 0.98 Å away) move about 0.45 Å inwards, and two H have formed a bond of 0.75 Å. At a charge of +2, one O atom nearby moves 1.4 Å, to lie between two empty sites, and then has 1 H at 0.99 Å, and 4 atoms have between them formed 2 H–O bonds of 0.99 to 1.04 Å.", "HSE06 often makes so wide a gap too narrow, by a few tenths of an eV or, in the widest, by over 2 eV, so levels may lie further from one edge or both than is given, and one just inside the true gap may be missed."]}, "run_times": {"this_property": ["Our DFT code, r²SCAN single point, 2 runs (44 atoms): 8 s (3×3×3 k-mesh) and 19 s (96 k-points) on 16 vCPUs (AMD EPYC).", "Our DFT code, r²SCAN single point with band energies, 3 runs (44 atoms, 3×3×3 k-mesh): from 11 s (bands at 15 k-points) to 22 s (bands at 124 k-points) on 16 vCPUs (AMD EPYC), summing to 50 s.", "Our DFT code, HSE06 single point with band energies (44 atoms, 12 k-points, bands at 5 k-points): 4.3 min on 16 vCPUs (Intel Xeon).", "Our DFT code, r²SCAN single point with band energies (44 atoms, 48 k-points, bands at 4 k-points): 18 s on 16 vCPUs (Intel Xeon).", "Our DFT code, r²SCAN DFPT Γ-point phonons, permittivity and Born charges with their ground state (44 atoms, 3×3×3 k-mesh, further k-points of its own for the field's response): 2.6 min on 16 vCPUs (Intel Xeon).", "pydefect, finite-size charge corrections, 16 runs: 2 to 3 s each on 4 vCPUs (AMD EPYC), summing to 35 s.", "Its runs, timed or not, include those on the perfect crystal, and the semilocal search for the defect's structures."]}}